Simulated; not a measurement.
{"film": "amorphous HfSiO₄", "guest": "Fe", "method": "Plane-wave PAW DFT in our DFT code, at Γ, in fixed periodic cells with one added atom of the guest. Many starts were proposed by a learned potential, and r²SCAN found every structure here, with a cutoff of 330 eV, coarse grids and a held total spin. Energies are single points at those structures, with a free spin and the program's search for lower electronic states, in r²SCAN, r²SCAN+rVV10 and PBEsol at 570 eV, and in HSE06 and DD-PBE0 at 510 eV. (The cutoffs are smooth, and the program's warnings quote their upper ends, 10% higher.) Another method may prefer another site, spin or path than r²SCAN's. DD-PBE0 is PBE0 with 1/ε∞ of exact exchange, here 0.33. A full shell with a wide gap was tested for a magnetic state only in r²SCAN. There is no spin–orbit coupling, and no thermal or zero-point term. A cell's highest filled and lowest empty Kohn–Sham levels are given where they lie at the guest, shifted for its images, which can put them outside the gap.", "cells": "The film is modelled by 6 periodic cells, with no surface, which were chosen from 8 for a low energy, a wide gap and few dangling bonds. First the learned potential PET-MAD-S 1.6 quenched them from the melt at a median rate of about 70 K/ps, with springs to keep hot anions from pairing. r²SCAN, in an earlier build of our DFT code, then aged each by keeping whichever of over 100 local disturbances lowered it, and r²SCAN+rVV10 relaxed it to zero stress. This record uses 3 of them.", "check_against_measurements": "We found no measured energy of solution or charge level to check these against. Ten ions' bonds in silica, two silicate glasses and As₂Se₃ were a mean of 3.7% from those in X-ray absorption, and mostly too long, which missed our mark of 3%. The measured ions have compensating charges nearby, which these lack, and six are in a glass of another composition.", "known_errors": "Cells scatter by a median 0.14 eV, and in 10 trials another seed's first search moved the stablest energy by a mean of 0.15 eV (each about 6% of a typical one), and at worst by 0.65 eV. In cells four times as large, 9 energies at charge +1 moved by a mean of 0.02 eV (about 1%), 16 at +2 by 0.10 eV (2%), and 10 at higher charges by 0.25 eV (5%), and at worst by 0.53 eV. About a tenth of charged sites have a potential that is centred away from the guest, and can be further off. VASP's r²SCAN, at the same structures, differed from 21 energies of solution by a mean of 0.04 eV (1.5%). A search twice as hard found a site over 0.1 eV lower for 16 of 81 charges, and ended that much higher for 3. Real films have rarer and deeper sites, and other defects, than a few small cells do, and their density may differ.", "film_alone": {"atoms_in_a_cell": {"Hf": 18, "O": 72, "Si": 18}, "density_g_per_cm3": 5.52, "r²SCAN_permittivity_at_Γ_as_a_median_of_three_cells": {"static": 8.7, "optical": 3.03}, "gap_at_Γ_eV": {"r²SCAN": 4.81, "r²SCAN+rVV10": 4.77, "PBEsol": 4.25, "HSE06": 5.96, "DD-PBE0": 7.52}}, "definitions": "An energy of solution is that of moving one atom from its own crystal (ferromagnetic bcc Fe, relaxed in each semilocal method on a dense mesh), or from the vacuum, to the lowest site found in a cell. Any electrons go to or from the middle of that method's gap. A real contact sets another Fermi level, and each eV higher adds the charge × 1 eV, so a negative energy needn't mean that the metal dissolves. A charge is the whole cell's, and needn't be the guest's oxidation state. Its images are corrected by Kumagai and Oba's scheme. Charges from −1 to +3 were tried. A learned potential relaxed over 100 starts in a cell, in its voids and its bonds, and at each charge r²SCAN relaxed the lowest few and some others. In cell 1 r²SCAN also started from low sites found there for Hf, Ir and Ti. In cell 2 r²SCAN also started from low sites found there for Al, Ge and Au. In cell 3 r²SCAN also started from low sites found there for Ni, Mg and Zr. The guest replaces no atom, so a slow reaction with the film could end lower. A charge has values only if r²SCAN leaves no loose electron, hole or spin in the film in at least half of the cells, though the film's own bonds may take up or give a pair of electrons. A level under 0 or over the gap lies in a band. Two of the film's atoms count as bonded up to 0.33 Å over their covalent radii's sum, unless both are Si, Ge, B or P and they share two or more N, O or C neighbours. A bond is listed as broken or made only if their distance also changes by over 0.5 Å, and a metal's contacts with metals, Si or Ge aren't listed.", "stablest_charge_at_mid-gap": {"r²SCAN": "+2", "r²SCAN+rVV10": "+2", "PBEsol": "+2", "HSE06": "+2", "DD-PBE0": "+2"}, "its_mean_energy_of_solution_eV": {"from_its_crystal": {"r²SCAN": 0.48, "r²SCAN+rVV10": 0.4, "PBEsol": 1.53}, "from_the_free_atom": {"r²SCAN": -4.14, "r²SCAN+rVV10": -4.49, "PBEsol": -4.12, "HSE06": -4.16, "DD-PBE0": -4.42}}, "references'_moments_μB": {"the_free_atom": 4.0, "an_atom_of_its_crystal": {"r²SCAN": 2.6, "r²SCAN+rVV10": 2.6, "PBEsol": 2.1}}, "mean_charge_levels_over_the_valence_edge_eV": {"r²SCAN": {"+3/+2": 1.43, "+2/+1": 3.07, "+1/−1": 3.7}, "r²SCAN+rVV10": {"+3/+2": 1.45, "+2/+1": 3.04, "+1/−1": 3.7}, "PBEsol": {"+3/+2": 1.35, "+2/+1": 2.41, "+1/−1": 3.28}, "HSE06": {"+3/+2": 1.92, "+2/+1": 4.21, "+1/−1": 4.56}, "DD-PBE0": {"+3/+2": 2.74, "+2/+1": 5.28, "+1/0": 5.46, "0/−1": 5.55}}, "methods_agree_on": {"the_stablest_charge": true, "the_sign_from_its_crystal": true, "the_sign_from_the_free_atom": true}, "by_charge": {"−1": {"mean_from_its_crystal_eV": {"r²SCAN": 3.75, "r²SCAN+rVV10": 3.68, "PBEsol": 4.14}, "mean_from_the_free_atom_eV": {"r²SCAN": -0.88, "r²SCAN+rVV10": -1.21, "PBEsol": -1.52, "HSE06": 0.22, "DD-PBE0": 0.58}, "r²SCAN_lowest_sites": {"cell 1": {"from_its_crystal_eV": 3.53, "charge_correction_in_that_eV": 0.01, "film's_bonds_changed": {"broken": {"Hf–O": 3, "Si–O": 2}, "made": {"Hf–O": 2, "Si–O": 1}}, "neighbours_Å": "O 1.95, O 1.97, Si 2.28, O 2.45", "guest's_Bader_charge_e": 0.68, "cell's_moment_μB": 3.0, "guest's_Hirshfeld_moment_μB": 2.86, "highest_filled_level": {"over_the_film's_valence_edge_eV": 3.2, "share_on_the_guest": 0.77}, "lowest_empty_level": {"over_the_film's_valence_edge_eV": 4.98, "share_on_the_guest": 0.62}, "atoms_within_3.6_Å_of_the_guest_xyz": "O -1.10 1.31 0.94; O 1.14 0.08 -1.60; Si -0.21 -2.09 0.88; O -1.66 -0.17 -1.79; O 1.78 2.00 -0.16; Hf -1.94 1.67 -0.98; Hf 0.09 -1.37 -2.45; Si 2.47 0.91 -1.13; O 0.73 -1.71 2.19; O -1.76 -2.46 1.34; Si -1.63 1.73 2.42; O 3.52 0.06 -0.30"}, "cell 2": {"from_its_crystal_eV": 3.87, "charge_correction_in_that_eV": 0.08, "film's_bonds_changed": {"broken": {"Si–O": 1}, "made": {"Hf–O": 1}}, "neighbours_Å": "O 1.88, O 2.12, Si 2.22", "guest's_Bader_charge_e": 0.69, "cell's_moment_μB": 3.0, "guest's_Hirshfeld_moment_μB": 2.95, "highest_filled_level": {"over_the_film's_valence_edge_eV": 3.37, "share_on_the_guest": 0.66}}, "cell 3": {"charge_correction_in_that_eV": 0.1, "film's_bonds_changed": {"broken": {"Si–O": 1}, "made": {"Hf–O": 1}}, "neighbours_Å": "O 1.93, O 2.04, O 2.11", "guest's_Bader_charge_e": 0.91, "cell's_moment_μB": 3.0, "guest's_Hirshfeld_moment_μB": 3.05, "highest_filled_level": {"over_the_film's_valence_edge_eV": 3.43, "share_on_the_guest": 0.82}}}}, "+1": {"mean_from_its_crystal_eV": {"r²SCAN": 1.15, "r²SCAN+rVV10": 1.05, "PBEsol": 1.82}, "mean_from_the_free_atom_eV": {"r²SCAN": -3.48, "r²SCAN+rVV10": -3.83, "PBEsol": -3.84, "HSE06": -2.94, "DD-PBE0": -2.9}, "r²SCAN_lowest_sites": {"cell 1": {"from_its_crystal_eV": 1.2, "charge_correction_in_that_eV": 0.1, "film's_bonds_changed": {"broken": {"Hf–O": 4}, "made": {"Hf–O": 4}}, "neighbours_Å": "O 1.88, O 1.96, O 2.08, O 2.38", "guest's_Bader_charge_e": 0.95, "cell's_moment_μB": 3.0, "guest's_Hirshfeld_moment_μB": 2.94, "highest_filled_level": {"over_the_film's_valence_edge_eV": 2.83, "share_on_the_guest": 0.78}}, "cell 2": {"from_its_crystal_eV": 1.16, "charge_correction_in_that_eV": 0.22, "film's_bonds_changed": "none", "neighbours_Å": "O 1.89, O 2.07, O 2.19", "guest's_Bader_charge_e": 0.91, "cell's_moment_μB": 3.0, "guest's_Hirshfeld_moment_μB": 3.0, "highest_filled_level": {"over_the_film's_valence_edge_eV": 2.58, "share_on_the_guest": 0.85}}, "cell 3": {"charge_correction_in_that_eV": 0.22, "film's_bonds_changed": "none", "neighbours_Å": "O 1.94, O 2.02, O 2.14", "guest's_Bader_charge_e": 0.89, "cell's_moment_μB": 3.0, "guest's_Hirshfeld_moment_μB": 2.99, "highest_filled_level": {"over_the_film's_valence_edge_eV": 3.32, "share_on_the_guest": 0.92}}}}, "+2": {"mean_from_its_crystal_eV": {"r²SCAN": 0.48, "r²SCAN+rVV10": 0.4, "PBEsol": 1.53}, "mean_from_the_free_atom_eV": {"r²SCAN": -4.14, "r²SCAN+rVV10": -4.49, "PBEsol": -4.12, "HSE06": -4.16, "DD-PBE0": -4.42}, "r²SCAN_lowest_sites": {"cell 1": {"from_its_crystal_eV": 0.26, "charge_correction_in_that_eV": 0.67, "film's_bonds_changed": {"broken": {"Hf–O": 2}, "made": {"Hf–O": 2}}, "neighbours_Å": "O 1.93, O 1.93, O 2.28, O 2.37, O 2.43", "guest's_Bader_charge_e": 1.46, "cell's_moment_μB": 4.0, "guest's_Hirshfeld_moment_μB": 3.64, "highest_filled_level": {"over_the_film's_valence_edge_eV": 1.35, "share_on_the_guest": 0.9}, "lowest_empty_level": {"over_the_film's_valence_edge_eV": 2.83, "share_on_the_guest": 0.86}}, "cell 2": {"from_its_crystal_eV": 0.8, "charge_correction_in_that_eV": 0.65, "film's_bonds_changed": {"broken": {"Hf–O": 3}, "made": {"Hf–O": 2}}, "neighbours_Å": "O 2.00, O 2.06, O 2.11, O 2.30", "guest's_Bader_charge_e": 1.46, "cell's_moment_μB": 4.0, "guest's_Hirshfeld_moment_μB": 3.67, "highest_filled_level": {"over_the_film's_valence_edge_eV": 1.1, "share_on_the_guest": 0.92}, "lowest_empty_level": {"over_the_film's_valence_edge_eV": 2.64, "share_on_the_guest": 0.87}}, "cell 3": {"charge_correction_in_that_eV": 0.82, "film's_bonds_changed": {"broken": {"Hf–O": 1}}, "neighbours_Å": "O 1.91, O 1.94, O 1.94", "guest's_Bader_charge_e": 1.43, "cell's_moment_μB": 4.0, "guest's_Hirshfeld_moment_μB": 3.64, "highest_filled_level": {"over_the_film's_valence_edge_eV": 0.49, "share_on_the_guest": 0.91}, "lowest_empty_level": {"over_the_film's_valence_edge_eV": 2.65, "share_on_the_guest": 0.83}}}}, "+3": {"mean_from_its_crystal_eV": {"r²SCAN": 1.45, "r²SCAN+rVV10": 1.33, "PBEsol": 2.3}, "mean_from_the_free_atom_eV": {"r²SCAN": -3.17, "r²SCAN+rVV10": -3.55, "PBEsol": -3.35, "HSE06": -3.1, "DD-PBE0": -3.4}, "r²SCAN_lowest_sites": {"cell 1": {"from_its_crystal_eV": 1.01, "charge_correction_in_that_eV": 1.27, "film's_bonds_changed": {"broken": {"Hf–O": 4, "Si–O": 1}, "made": {"Hf–O": 4, "Si–O": 1}}, "neighbours_Å": "O 1.84, O 1.90, O 1.93, O 1.93", "guest's_Bader_charge_e": 1.79, "cell's_moment_μB": 5.0, "guest's_Hirshfeld_moment_μB": 4.04, "highest_filled_level": {"over_the_film's_valence_edge_eV": -0.76, "share_on_the_guest": 0.29}, "lowest_empty_level": {"over_the_film's_valence_edge_eV": 1.46, "share_on_the_guest": 0.84}}, "cell 2": {"from_its_crystal_eV": 1.52, "charge_correction_in_that_eV": 1.15, "film's_bonds_changed": {"broken": {"Hf–O": 6, "Si–O": 4}, "made": {"Hf–O": 7, "Si–O": 4}}, "neighbours_Å": "O 1.85, O 1.85, O 1.91, O 1.95", "guest's_Bader_charge_e": 1.87, "cell's_moment_μB": 5.0, "guest's_Hirshfeld_moment_μB": 4.09, "highest_filled_level": {"over_the_film's_valence_edge_eV": -1.06, "share_on_the_guest": 0.16}, "lowest_empty_level": {"over_the_film's_valence_edge_eV": 1.75, "share_on_the_guest": 0.83}}, "cell 3": {"charge_correction_in_that_eV": 1.75, "film's_bonds_changed": {"broken": {"Hf–O": 2}, "made": {"Hf–O": 2}}, "guest's_Bader_charge_e": 1.88, "cell's_moment_μB": 5.0, "guest's_Hirshfeld_moment_μB": 4.14, "lowest_empty_level": {"over_the_film's_valence_edge_eV": 0.83, "share_on_the_guest": 0.85}, "atoms_within_3.6_Å_of_the_guest_xyz": "O 0.71 -1.26 -1.20; O -1.71 -0.95 -0.36; O -0.38 1.32 -1.52; O 0.80 1.78 0.72; O 0.26 -1.36 1.63; O 2.80 0.19 1.29; Hf -0.99 -2.36 -1.81; Si 2.44 1.75 1.02; Hf 0.19 0.40 -3.22; Si -3.25 -0.47 -0.04; Hf -0.10 3.22 -0.61; O 2.15 0.52 -2.52; Si 1.26 -2.67 1.76; O -3.22 0.91 0.80"}}}}, "doubts": ["Some of these results are doubtful; see the notes after them."], "notes_on_the_results": {"doubts": ["At charge 0, the cells' sites rank quite differently in PBEsol, HSE06 and DD-PBE0 than in r²SCAN, so the mean there is probably too high, and its levels unsure."]}, "run_times": ["the guest's starting places, by geometry alone, 3 runs: 5 to 6 s each on 4 vCPUs (AMD EPYC 9755).", "relaxations with a learned potential, and not DFT, 30 runs (109 atoms): 6 to 20 s each on one shared H100.", "relaxations at each charge, in r²SCAN at the searches' cutoff, in our DFT code, 3 runs (109 atoms): 454 to 536 s each on one H100.", "relaxations at each charge, in r²SCAN at the searches' cutoff, in our DFT code, 15 runs (109 atoms): 967 to 3,483 s each on 4 vCPUs (AMD EPYC 9755).", "relaxations of the film with the guest taken out, in r²SCAN at the searches' cutoff, in our DFT code, 7 runs (108 atoms): 216 to 890 s each on 4 vCPUs (AMD EPYC 9755).", "single points in r²SCAN, with the search for lower states, in our DFT code, 6 runs (108 atoms): 91 to 519 s each on 8 vCPUs (AMD EPYC 9755).", "single points in r²SCAN, then r²SCAN+rVV10, then PBEsol, with the search for lower states, in our DFT code, 18 runs (108 to 109 atoms): 161 to 804 s each on 8 vCPUs (AMD EPYC, AMD EPYC 9755).", "single points in HSE06, then DD-PBE0, with the search for lower states, in our DFT code, 3 runs (108 atoms): 18 to 23 s each on one H200.", "single points in HSE06, then DD-PBE0, with the search for lower states, in our DFT code, 15 runs (109 atoms): 33 to 76 s each on one H100.", "the free atom in r²SCAN, in our DFT code (1 atoms): 56 s on 8 vCPUs (AMD EPYC).", "the free atom in r²SCAN+rVV10, in our DFT code (1 atoms): 90 s on 8 vCPUs (AMD EPYC).", "the free atom in PBEsol, in our DFT code (1 atoms): 75 s on 8 vCPUs (AMD EPYC).", "the free atom in HSE06, in our DFT code (1 atoms): 60 s on 8 vCPUs (AMD EPYC).", "the free atom in DD-PBE0, in our DFT code (1 atoms): 177 s on 8 vCPUs (AMD EPYC 9755).", "the guest's own crystal, relaxed in r²SCAN, in our DFT code (1 atoms): 8 s on 8 vCPUs (AMD EPYC).", "the guest's own crystal, relaxed in r²SCAN+rVV10, in our DFT code (1 atoms): 10 s on 8 vCPUs (AMD EPYC).", "the guest's own crystal, relaxed in PBEsol, in our DFT code (1 atoms): 7 s on 8 vCPUs (AMD EPYC)."]}